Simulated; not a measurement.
{"formula": "YAlSe3", "space_group": "Cm", "property": "relaxed structure and formation energy", "method": {"name": "r²SCAN+rVV10", "program": "dft", "known_error": "On layered crystals in our tests, it missed measured formation enthalpies by 0.08 eV per atom and volumes by 1.9% on average. Its competing phases and elements may have used any of our builds. Put on one zero, their energies agreed within 0.13 meV per atom in nine of ten, but about one magnetic run in fifty ended in another state."}, "notes": ["A learned potential took the relaxation's first steps, and DFT finished it. No distortion of lower symmetry was looked for, except any that an order of spins or orbitals brings, so the crystal may be unstable against one.", "The hull is built from a list of measured and predicted phases of these elements, in the same method. Most of those were relaxed by a learned potential and then loosely by DFT, which in a few left the potential's cell as it was.", "In our tests the cohesive energies of 22 transition metals missed by 0.4 eV per atom on average, and a compound carries its elements' errors in proportion.", "A label such as Y1 counts that element's sites, in the structure's order.", "The formation energy is relative to hcp Y (ferromagnetic in r²SCAN+rVV10, unlike the real metal; the moments lower that metal by about 40 meV per Y atom), fcc Al and trigonal Se.", "The gap in r²SCAN+rVV10 is typically 20 to 30% too narrow, by our tests."], "structure": {"cell": {"a": 21.001, "b": 3.839, "c": 6.574, "beta": 99.6}, "sites": [["Y", "2a", 0, 0, 0], ["Y", "2a", 0.1408, 0, 0.5755], ["Al", "2a", 0.4343, 0, 0.4286], ["Al", "2a", 0.7072, 0, 0.0727], ["Se", "2a", 0.2494, 0, 0.9222], ["Se", "2a", 0.4197, 0, 0.7745], ["Se", "2a", 0.5434, 0, 0.3461], ["Se", "2a", 0.5974, 0, 0.8756], ["Se", "2a", 0.7212, 0, 0.4352], ["Se", "2a", 0.8911, 0, 0.2347]], "relaxed_in": "r²SCAN+rVV10", "before_relaxation": {"source": "a calculated one from the Alexandria database", "space_group": "Cm", "cell": {"a": 22.575, "b": 3.862, "c": 6.627, "beta": 98.53}, "sites": [["Y", "2a", 0, 0, 0], ["Y", "2a", 0.1323, 0, 0.5673], ["Al", "2a", 0.4391, 0, 0.4316], ["Al", "2a", 0.6934, 0, 0.0596], ["Se", "2a", 0.2345, 0, 0.9087], ["Se", "2a", 0.4248, 0, 0.7796], ["Se", "2a", 0.5411, 0, 0.3427], ["Se", "2a", 0.5911, 0, 0.8682], ["Se", "2a", 0.7075, 0, 0.4224], ["Se", "2a", 0.8978, 0, 0.2392]]}}, "values": {"formation_energy_eV_per_atom": -1.56, "energy_above_hull_meV_per_atom": 34, "cohesive_energy_eV_per_atom": 4.8, "band_gap_eV": 1.57, "gap_is_direct": false, "least_direct_gap_eV": 1.61, "density_g_per_cm3": 4.48, "volume_Å3_per_atom": 26.13, "magnetic_order": "none", "dimensions_of_bonding": 2, "is_polar": true, "nearest_neighbours_Å": {"Al–Se": 2.34, "Y–Se": 2.81}, "neighbours": {"Y1 and Y2": "7 Se at 2.81 to 3.02 Å", "Al1 and Al2": "4 Se at 2.34 to 2.45 Å [AlSe₄ tetrahedron, angles 99 to 120°]", "Se1 and Se6": "2 Al at 2.40 Å (106° apart) and 1 Y at 2.94 to 2.96 Å", "Se2 and Se5": "1 Al at 2.34 to 2.35 Å and 2 Y at 2.81 Å", "Se3 and Se4": "1 Al at 2.44 to 2.45 Å and 4 Y at 3.00 to 3.02 Å"}, "shortest_distances_of_other_pairs_Å": {"Y–Y": 3.84, "Al–Al": 3.84, "Y–Al": 3.85}, "lowest_mixture_of_other_formulas": [{"formula": "Y2Se3", "space_group": "Fddd", "share_of_atoms": 0.5, "formation_energy_eV_per_atom": -2.192, "structure_is_from": "the Materials Project"}, {"formula": "Al2Se3", "space_group": "Pnma", "share_of_atoms": 0.5, "formation_energy_eV_per_atom": -0.996, "structure_is_by_analogy": true}], "energy_above_that_mixture_meV_per_atom": 34}, "notes_on_the_results": {"notes": ["Through its 7 Se, each Y shares faces with 2 Y, edges with 2 Y and 2 Al, and corners with 4 Y and 4 Al. Through its 4 Se, each Al shares edges with 2 Y, and corners with 4 Y and 2 Al (Al–Se–Al 106°).", "The strongest bonds, judged by their lengths, form layers, and the shortest contact between those is Al–Se at 3.83 Å.", "Another structure of this formula, one from Alexandria in space group Pm, lies 9 meV per atom below the crystal. That structure has a formation energy of −1.569 eV per atom and 27.7 Å³ per atom, and is listed with 10 atoms in its primitive cell. On its own mesh of k-points, that structure's gap is 2.0 eV in r²SCAN+rVV10.", "The Al₂Se₃ in the mixture lies 5 meV per atom below a measured form, which is in space group Cc (COD 2310488).", "No moments survive from a start with parallel spins.", "The band gap is indirect, from a point near k = (0, 0.04, 0) to the zone-boundary point k = (1, 0, 0). The least direct gap lies at Γ. Here k is in the reciprocal axes of the conventional cell."]}, "run_times": {"relaxation_and_ground_state": ["The learned potential PET-MAD, first guess at the structure, which DFT may not use (10 atoms): 24 s on 4 vCPUs (AMD EPYC).", "r²SCAN+rVV10 single point (10 atoms, 36 k-points, spin-polarised): 13 s on 4 vCPUs (AMD EPYC).", "r²SCAN+rVV10 relaxation, 2 runs (10 atoms): 11 s (36 k-points, 8 steps) and 13 s (160 k-points, 4 steps) on 16 vCPUs (AMD EPYC).", "r²SCAN+rVV10 single point with band energies (10 atoms, 36 k-points, bands at 98 k-points): 11 s on 16 vCPUs (AMD EPYC).", "r²SCAN+rVV10 single point with band energies, 2 runs (10 atoms, 36 k-points): 10 s (bands at 10 k-points) and 13 s (bands at 20 k-points) on 4 vCPUs.", "Together these used 13 vCPU-minutes."]}}